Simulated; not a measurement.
{"formula": "Sr2CuZnO2Se2", "space_group": "P3m1", "property": "orbital make-up of the electronic states", "method": {"name": "r²SCAN, with Löwdin's projections of the states", "program": "our DFT code", "known_error": "In our tests on 61 crystals, our DFT code and VASP agreed within 0.05 eV on a centre and 1 point on a share nine times in ten, but another choice of orbitals often changes a share by 10 to 60% of itself, and typically moves a centre by 0.1 eV, or by 0.3 for an early metal's d and 0.7 for a metal's p."}, "notes": ["Our DFT code projects the states on free atoms' orbitals, made orthogonal by Löwdin's method, and our own script averages over energy, so counts and shares are approximate.", "A shell's centre is the mean energy of the middle 80% of its filled states, over all its element's atoms, and its marks are the means around their 10% and 90% points. Its count includes its share of the bonds, so a formally empty shell has one too.", "What a shell has below the lowest energy that is counted, as in the 2s bands of N, O and F, is left out, so its count can be short.", "In our tests against measurement (in arXiv:1505.05245 and arXiv:2007.11150), r²SCAN put the d states of Zn and Cd 1.6 to 3.2 eV too high.", "Energies are from the Fermi level, and states are counted down to −12 eV, or −17 for Zn 3d. A shell may have gaps between its marks, so its centre is a mean and needn't be a level. Weight in a distant band can pull a mark far out, and the centre too.", "Densities of states are of both spins, and are converged to about 5%, except beside narrow peaks and in dips. Those at the Fermi level are averaged over about 0.1 eV, so beside a steep edge they take in its tail.", "The rest of the states lies in shells that aren't named, such as most elements' outer s, or in no orbital, as between the atoms. Most metals' empty p shells aren't projected on, so their neighbours' counts and shares take in part of that weight.", "The empty d shell of Sr is projected on for the shares, and not for the counts.", "The d shell of Sr is wide enough to take in part of the neighbours' states, so its weight at the Fermi level can be too high.", "These states are calculated without spin–orbit coupling, which would split Se 4p.", "The remaining notes are on the crystal's structure and ground state.", "r²SCAN binds monovalent Cu in oxides too weakly against divalent Cu and the metal, by about 0.1 eV for each Cu atom in our test against measurement. So it makes Cu₂O unstable against CuO and Cu, though the real one is stable."], "caution": "The crystal's structure or ground state is in some doubt; see the notes after the results.", "values": {"filled_shells": {"Cu 3d": {"electrons_per_atom": 9.5, "centre_eV": -2.38, "lower_mark_eV": -3.7, "upper_mark_eV": -0.6}, "Zn 3d": {"electrons_per_atom": 10.0, "centre_eV": -6.13, "lower_mark_eV": -6.3, "upper_mark_eV": -5.3}, "O 2p": {"electrons_per_atom": 5.3, "centre_eV": -2.1, "lower_mark_eV": -3.9, "upper_mark_eV": -0.8}, "Se 4p": {"electrons_per_atom": 5.1, "centre_eV": -2.54, "lower_mark_eV": -4.6, "upper_mark_eV": -0.6}}, "states_at_the_fermi_level_per_eV_per_atom": 0.32, "mean_states_per_eV_per_atom_in_ranges_from_the_fermi_level": {"−1.5 to 0 eV": 0.84, "−0.3 to 0 eV": 0.56, "0 to 0.3 eV": 0.25, "0 to 1.5 eV": 0.083}, "shares_at_the_fermi_level_percent": {"Cu 3d": 37, "Se 4p": 37, "O 2p": 19, "Sr 4d": 3, "the rest": 3}, "states_at_the_fermi_level_per_eV_per_atom_of_its_element": {"Sr 4d": 0.042, "Cu 3d": 0.96, "Zn 3d": 0.002, "O 2p": 0.24, "Se 4p": 0.48}}, "structure": {"cell": {"a": 4.001, "c": 11.68}, "sites": [["Sr", "1a", 0, 0, 0], ["Sr", "1b", "1/3", "2/3", 0.4915], ["Cu", "1c", "2/3", "1/3", 0.219], ["Zn", "1c", "2/3", "1/3", 0.7139], ["O", "1c", "2/3", "1/3", 0.057], ["O", "1c", "2/3", "1/3", 0.5519], ["Se", "1a", 0, 0, 0.2851], ["Se", "1b", "1/3", "2/3", 0.7942]], "relaxed_in": "r²SCAN", "starting_structure": "a calculated one from the Open Quantum Materials Database"}, "ground_state": {"method": "r²SCAN", "program": "our DFT code", "energy_above_hull_meV_per_atom": 53, "magnetic_order": "ferromagnetic", "kind_of_order_is_decided_in_this_method": false}, "notes_on_the_results": {"notes": ["Within 1.5 eV of the Fermi level the density of states, per eV and atom and averaged over about 0.1 eV, is highest (1.49) at −1.40 eV. It stays above half of that from −1.78 to −0.88 eV, which reaches beyond those 1.5 eV. Within 1.5 eV of the Fermi level it is lowest (0.000) at the upper end of that range.", "The remaining notes are on the crystal's structure and ground state.", "The magnetic order is undecided, since the lowest states are too close to rank with confidence. DFT often gives a metal weak moments that the real one lacks, so this one's may not be real."]}, "run_times": {"this_property": ["Our DFT code, r²SCAN single point with density of states, 2 runs (8 atoms, 300 k-points, 2,166-point k-mesh for the density of states, spin-polarised): 48 to 51 s each on 16 vCPUs (AMD EPYC).", "Of these, the runs added for the analysis of the shells (methods run: r²SCAN) used 14 vCPU-minutes.", "Of these, the runs added for the analysis of the Fermi level (methods run: r²SCAN) used 13 vCPU-minutes.", "A calculation may also rest on runs that weren't added for it."]}}